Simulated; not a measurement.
{"formula": "CaIrO3", "space_group": "Cmcm", "property": "relaxed structure and ground state", "method": {"name": "r²SCAN+D3", "program": "dft", "in_general": "The crystal is relaxed with density functional theory in a plane-wave PAW code, using r²SCAN+D3, with spin. That is r²SCAN, a meta-GGA functional, with the D3(BJ) correction for dispersion forces. DFT starts from a learned potential's guess (PET-MAD or PET-OMat) where that lies near the starting structure, and from the starting structure too where the guess goes far. A few collinear magnetic orders are tried wherever a moment survives, and the relaxation keeps the starting symmetry unless such an order lowers it. All this is at 0 K, for perfectly ordered crystals, without zero-point energy, spin–orbit coupling or a Hubbard U. D3 adds an attraction between pairs of atoms, whose strength goes by their elements and their numbers of neighbours. It is used with Becke–Johnson damping and without its three-body term. D4 has one, but its pair terms differ too, since they depend on charges and have other fitted numbers. In the binding between layers, chains or molecules, that difference outweighed the triples in about half of 38 crystals that we compared. For some elements the pairs' strength can change abruptly with the number of neighbours, which put steps of up to 75 meV per atom in the energies of their measured crystals as we scaled the cells. Such steps turned up with Cr, Mn, Fe, Co, Ni, Ge, Mo, Tc, Ru, Pd, In, Sn, W, Re, Tl and Pb, though seldom with some of them.", "caveats": ["The ground state's runs didn't search the filling of the open d or f shell, so a state of lower energy, perhaps with a gap, may have been missed."]}, "structure": {"cell": {"a": 3.162, "b": 9.728, "c": 7.269}, "sites": [["Ca", "4c", 0, 0.248, 0.25], ["Ir", "4a", 0, 0, 0], ["O", "4c", 0, 0.9215, 0.25], ["O", "8f", 0, 0.374, 0.5508]], "relaxed_in": "r²SCAN+D3", "starting_structure": "a measured one from the Crystallography Open Database", "before_relaxation": {"space_group": "Cmcm", "cell": {"a": 3.136, "b": 9.884, "c": 7.299}, "sites": [["Ca", "4c", 0, 0.2504, 0.25], ["Ir", "4a", 0, 0, 0], ["O", "4c", 0, 0.925, 0.25], ["O", "8f", 0, 0.3728, 0.5504]]}}, "values": {"volume_Å3_per_atom": 11.18, "density_g_per_cm3": 8.33, "formation_energy_eV_per_atom": -1.938, "band_gap_eV": 0.0, "magnetic_order": "antiferromagnetic", "net_spin_moment_μB_per_formula_unit": 0.0, "largest_atomic_spin_moment_μB": 0.41}, "measured": ["Measured at 293 K: a = 3.136 Å, b = 9.884 Å and c = 7.299 Å (Martin et al., American Mineralogist, 2007; COD 9010357). The relaxed volume is 1.2% smaller. In the measured cell, the relaxed fractional coordinates put every atom within 0.04 Å of its measured place."], "notes_on_the_results": {"notes": ["Relaxed CaIrO₃: space group Cmcm, 10 atoms in the primitive cell, 11.18 Å³ per atom, 8.33 g/cm³", "Neighbours: Ca has 8 O (2 at 2.31, 4 at 2.45 and 2 at 2.51 Å) [1 more O at 3.18 Å]. Ir has 6 O (2 at 1.97 and 4 at 2.03 Å) [IrO₆ octahedron, angles 78 to 102°]. O1 has 2 Ir at 1.97 Å (134° apart) and 2 Ca at 2.31 Å. O2 has 2 Ir at 2.03 Å (102° apart) and 3 Ca (2 at 2.45 and 1 at 2.51 Å). The shortest Ca–Ir distance is 3.02 Å, Ca–Ca 3.16 Å and Ir–Ir 3.16 Å.", "Formation energy: −1.938 eV per atom, from fcc Ca (space group Fm-3m), fcc Ir (space group Fm-3m) and O₂ molecules.", "Magnetism: undecided, since the lowest states are too close to rank with confidence. One has a net moment of 1.0 μB per formula unit, and the results here are for another, which is antiferromagnetic, with no net moment. Spins are parallel out to 3.16 Å, and opposed in half of the Ir–Ir pairs at 3.63 Å and in half at 4.82 Å. The spins form (001) layers 3.6 Å apart, two up and two down. The moments within atomic spheres, whose radii are about 0.4 of each atom's shortest bond and so grow with it, are Ir ±0.41; O1 ±0.15 and 0.00; O2 ±0.09 μB.", "This is the lowest state found from 11 collinear starts. On the structure relaxed from parallel spins, rougher runs with fewer k-points give the states these energies in meV per Ir, by the share of Ir–Ir pairs that are opposed: this order (none at 3.16 Å, half at 3.64 Å and none at 5.12 Å), −6.7; none at 3.16 Å, half at 3.64 Å and all at 5.12 Å, −2.6; parallel, 0; none at 3.16 Å, none at 3.64 Å and all at 5.12 Å, +2.0; all at 3.16 Å, all at 3.64 Å and half at 5.12 Å, +34. With each relaxed and with the full k-points, this state lies 2.9 meV per Ir below parallel spins. The list leaves out further states, from +19.6 up.", "Band gap (r²SCAN+D3): none, as the valence and conduction bands overlap, by at least 0.41 eV. The density of states at the Fermi level, averaged over about 0.1 eV, is 0.24 per eV per atom."]}, "run_times": {"this_calculation": ["r²SCAN+D3 single point, 11 runs: from 4 s (10 atoms, 162 k-points, light settings) to 24 s (20 atoms, 80 k-points, spin-polarised, light settings) on 4 vCPUs (AMD EPYC), summing to 2.0 min.", "r²SCAN+D3 single point, 9 runs (spin-polarised): from 11 s (40 atoms, 48 k-points, light settings) to 34 s (20 atoms, 432 k-points) on 16 vCPUs, summing to 3.1 min.", "r²SCAN+D3 relaxation, 6 runs (spin-polarised): from 11 s (10 atoms, 800 k-points, 4 steps) to 54 s (20 atoms, 180 k-points, 14 steps) on 16 vCPUs (AMD EPYC), summing to 2.6 min.", "r²SCAN+D3 single point with band energies, 3 runs (20 atoms, 432 k-points, spin-polarised): from 22 s (bands at 7 k-points) to 62 s (bands at 188 k-points) on 16 vCPUs (AMD EPYC), summing to 1.9 min.", "s-dftd3, D3 dispersion energies at several volumes (10 atoms): 1 s on 4 vCPUs (Intel Xeon).", "Together these used 2.2 vCPU-hours."]}}